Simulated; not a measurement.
{"formula": "TiMoN2", "space_group": "P4/mmm", "property": "dilute substitutional solute", "of": {"solute": "Cu"}, "method": {"name": "r²SCAN supercell, relaxed in a fixed cell and corrected for its strain", "program": "dft", "known_error": "In pure non-magnetic metals, plain r²SCAN missed 22 measured heats of solution by 0.13 eV on average and up to 0.5, 32 changes of volume by 0.6 Å³ and up to 3.8, with transition metals' the worst, and 18 bindings with a vacancy by 0.07 eV and up to 0.2, and all three heats at saturation were 0.3 to 0.7 eV too high; no compound was checked; no magnet was checked in this functional."}, "notes": ["Those differ slightly, which adds to the error of any difference between the runs, and can by itself fail a check.", "One atom of Cu took the place of one of Mo or Ti or N in an antiferromagnetic supercell of 72 atoms that repeats every 9.6 Å, and the atoms were relaxed in the fixed cell. Each of four unlike sites was calculated.", "No site between the atoms was calculated. Each relaxation kept its starting symmetry, so a lower form with less would have been missed. Zero-point motion and the entropy of vibrations are left out.", "An element's sites are numbered in the order in which the structure lists them."], "caution": "The crystal's structure or ground state is in some doubt; see the notes after the results.", "values": {"heat_of_solution_from_its_element_eV": null, "heat_of_solution_at_saturation_eV": null, "change_of_volume_Å3_per_solute_atom": null}, "structure": {"cell": {"a": 3.03, "c": 4.3}, "sites": [["Ti", "1a", 0, 0, 0], ["Mo", "1d", 0.5, 0.5, 0.5], ["N", "1b", 0, 0, 0.5], ["N", "1c", 0.5, 0.5, 0]], "relaxed_in": "r²SCAN", "starting_structure": "an ordered model of a disordered alloy, made by putting other elements into a structure from the Materials Project or the Crystallography Open Database and relaxing it with the learned potential PET-OMat"}, "ground_state": {"method": "r²SCAN", "program": "dft", "energy_above_hull_meV_per_atom": 195, "magnetic_order": "antiferromagnetic"}, "notes_on_the_results": {"notes": ["With the Cu on Mo, a check fails. The crystal itself has a lower form, into which the defect lets it relax. With the atom put back, the supercell of 72 atoms relaxes to 45 meV per atom under the crystal, or 3.23 eV in all. There Mo has moved furthest, by 0.29 Å, and to within 0.1 Å the space group is P-1. It changes the moments of atoms over 5.3 Å away by up to 0.6 μB, so the supercell has left the crystal's magnetic state. With the Cu on Ti, a check fails. The crystal itself has a lower form, into which the defect lets it relax. With the atom put back, the supercell of 72 atoms relaxes to 53 meV per atom under the crystal, or 3.81 eV in all. There Mo has moved furthest, by 0.27 Å, and to within 0.1 Å the space group is P-1. It changes the moments of atoms over 5.3 Å away by up to 0.7 μB, so the supercell has left the crystal's magnetic state. So the numbers below are only as calculated, and none counts as a value.", "Its heat of solution on Mo is 0.80 eV, counted from fcc Cu (space group Fm-3m). That is for the growth of the host that favours the solute most, with a chemical potential, counted from the element at 0 K, of 0.00 eV for Mo, in equilibrium with solid Mo₅N₆ (structure by analogy) and solid TiN from the Materials Project. It would be 1.73 eV on Ti, 3.32 eV on N1 and 4.14 eV on N2, in the growth that favours each. None of the compounds of Cu that were calculated would form first in that growth, so the heat at saturation is the same. The higher that is, the less dissolves. The host lies 195 meV per atom above its competing phases, which set the chemical potentials. Its own atoms' are on average that much higher, and one element's may be several times that, which would shift the heats.", "Relaxing moves the nearest atoms: 6 N by between 0.04 Å inwards and 0.13 Å outwards. By the cell's stress and the host's bulk modulus, each atom of Cu would shrink the crystal by 1.1 Å³, or 11% of a mean atom's volume. The Cu itself has next to no moment. The cell has a net moment of 1.28 μB.", "With the Cu on N1, a check fails. The crystal itself has a lower form, into which the defect lets it relax. With the atom put back, the supercell of 72 atoms relaxes to 55 meV per atom under the crystal, or 3.95 eV in all. There Mo has moved furthest, by 0.26 Å, and to within 0.1 Å the space group is P-1. With the Cu on N2, a check fails. The crystal itself has a lower form, into which the defect lets it relax. With the atom put back, the supercell of 72 atoms relaxes to 55 meV per atom under the crystal, or 3.95 eV in all. There Mo has moved furthest, by 0.26 Å, and to within 0.1 Å the space group is P-1. It changes the moments of atoms over 5.3 Å away by up to 1.3 μB, so the supercell has left the crystal's magnetic state. That bears on no value, but does on any figure above for that site or pair.", "The remaining notes are on the crystal's structure and ground state.", "Only some starts reach its moments, and DFT often gives such a metal moments that the real one lacks, so this one's may not be real."]}, "run_times": {"this_property": ["Choice of a supercell: 2 s on 16 vCPUs (AMD EPYC).", "r²SCAN single point, 19 runs (spin-polarised): from 48 s (8 atoms, 1,944 k-points) to 9.9 min (72 atoms, 6×6×6 k-mesh) on 16 vCPUs (AMD EPYC), summing to 74 min.", "r²SCAN relaxation in a fixed cell, 8 runs (72 atoms, 3×3×3 k-mesh, spin-polarised): from 2.8 min (7 steps) to 7.2 min (13 steps) on 16 vCPUs (AMD EPYC), summing to 35 min.", "r²SCAN relaxation in a fixed cell (72 atoms, 3×3×3 k-mesh, spin-polarised, 7 steps): 14 min on 16 vCPUs (AMD EPYC).", "Together these used 33 vCPU-hours.", "Its runs, timed or not, include those on the perfect crystal, but not any shared ones behind its elements' energies and its competing phases."]}}